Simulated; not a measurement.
{"formula": "Sc2Ir5ZnSi2", "space_group": "P4/mbm", "property": "electric field gradients and quadrupole couplings", "method": {"name": "r²SCAN", "program": "dft", "known_error": "These runs use's own PAW data, which differ from the ground state's."}, "notes": ["The gradients are for atoms at rest. Vzz is the tensor's principal value of largest size. A coupling is the size of eQVzz/h, for the isotope's tabulated quadrupole moment Q (Stone, IAEA, INDC(NDS)-0833, 2021). A site's number counts its element's sites in the structure's order.", "Spin–orbit coupling is left out, which can move the gradients at and beside Ir. In our tests it moved some heavy elements' by next to nothing, and Bi's in Bi₂Se₃ by over half."], "caution": "Some of these results are doubtful; see the notes after them.", "values": {"sites": {"Sc": {"Vzz_1e21_V_per_m2": 2.01, "asymmetry": 0.7, "isotope": "45Sc", "quadrupole_coupling_size_MHz": 10.7, "highest_NQR_line_MHz": 2.17}, "Ir1": {"Vzz_1e21_V_per_m2": 19.3, "asymmetry": 0.36, "Vzz_axis": "along c", "isotope": "191Ir", "quadrupole_coupling_size_MHz": 381, "highest_NQR_line_MHz": 195}, "Ir2": {"Vzz_1e21_V_per_m2": 20.1, "asymmetry": 0.53, "Vzz_axis": "along c", "isotope": "191Ir", "quadrupole_coupling_size_MHz": 396, "highest_NQR_line_MHz": 207}, "Zn": {"Vzz_1e21_V_per_m2": 0.8, "asymmetry": 0.0, "isotope": "67Zn", "quadrupole_coupling_size_MHz": 2.36, "highest_NQR_line_MHz": 0.708}, "Si": {"Vzz_1e21_V_per_m2": -1.77, "asymmetry": 0.46}}}, "structure": {"cell": {"a": 9.389, "c": 3.408}, "sites": [["Sc", "4g", 0.1725, 0.6725, 0], ["Ir", "2c", 0, 0.5, 0.5], ["Ir", "8j", 0.0695, 0.2067, 0.5], ["Zn", "2a", 0, 0, 0], ["Si", "4g", 0.3717, 0.8717, 0]], "relaxed_in": "r²SCAN", "starting_structure": "a calculated one from the Alexandria database"}, "ground_state": {"method": "r²SCAN", "program": "dft", "energy_above_hull_meV_per_atom": 6, "magnetic_order": "none"}, "notes_on_the_results": {"notes": ["By Löwdin's projections in the DFT code, Ir1's d orbitals hold 8.13 electrons, and dxy + dx²−y² − (dxz + dyz)/2 − dz² is −0.02, with z along the axis of Vzz; Ir2's d orbitals hold 8.19 electrons, and dxy + dx²−y² − (dxz + dyz)/2 − dz² is −0.03, with z along the axis of Vzz. These counts move charge from anions to cations, so they compare only between sites with like neighbours, and to about 0.03 electron. A positive imbalance makes Vzz more positive, but uneven p orbitals, which aren't counted, often outweigh it.", "The gradient at Ir1 and Ir2 is less sure than the known error says.", "At Sc, Zn and Si, a coarser mesh of k-points may change the gradient by up to a quarter, or by 0.04 × 10²¹ V/m² where it is small."]}, "run_times": {"this_property": ["r²SCAN single point with electric field gradients (20 atoms, 600 k-points): 1.7 min on 4 vCPUs (Intel Xeon).", "r²SCAN single point with electric field gradients on a coarser k-mesh as a check (20 atoms, 288 k-points): 82 s on 4 vCPUs (Intel Xeon).", "r²SCAN single point (20 atoms, 288 k-points): 21 s on 16 vCPUs (AMD EPYC).", "Together these used 18 vCPU-minutes."]}}